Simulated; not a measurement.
{"material": "amorphous B₅₂Al₄₈ oxide", "family": "silicate glasses and oxynitrides", "design": {"base": "B", "second": "Al", "second_percent": 48, "third": null, "third_percent": 0, "fourth": null, "fourth_percent": 0, "nitrogen": 0}, "nominal_atomic_percent": {"Al": 19.2, "B": 20.8, "O": 60.0}, "method": "One cell of this glass, which learned potentials quenched from the melt and DFT then relaxed. One cell's values scatter about the glass's. Springs kept the hot anions from pairing. So fast a quench leaves more disorder than a real glass has, and the composition may really crystallise or unmix. VASP then calculated the cells in r²SCAN+rVV10 at one k-point, without spin. A cell counts as relaxed if no force is over 0.15 eV/Å. A learned potential proposes how the ions follow a strain or a field, and directions in which it slides are pinned. That can leave one cell's modulus a fifth too high. The moduli are Voigt's averages, an upper bound. Neighbours are counted within 1.32 times the cation's usual distance to its three nearest anions, and their means are over the cations. The mean bond length averages each kind of bond's median. The formation energy is from the elements' crystals and molecules, whose runs had their own cutoff and k-meshes, with no correction. The electrons' responses are plain r²SCAN's. The spectrum is of independent electrons on a finer mesh, with the empty bands raised by HSE06's shift. Tauc's line is fitted where α is 30,000 to 200,000 per cm, and no gap is given where it ends well below the cells' lowest transitions. The index is at 633 nm, from ε∞ in a finite field, with that spectrum's dispersion.", "check_against_measurements": {"summary": "Against measurements on dense films and bulk glasses of oxides and oxynitrides, this method's mean error, and its root-mean-square error in a change, were: density 1% low and 5% (45 cases); Young's modulus 18% low and 21% (29 cases); index 1% high and 3% (34 cases); dielectric constant κ 3% low and 37% (76 cases); Tauc gap 13% low and 23% (31 cases, and 1 with no value). Over amorphous materials of all sorts, they were 1% high and 2% for 50 bond lengths, and 1% high and 13% for 53 coordination numbers. No formation energy or thermal conductivity was compared.", "properties": {"density": {"bar": "met", "least_change_taken_as_resolved": "12%"}, "Young's modulus": {"bar": "missed, with an error in a change of 21% (23% among films), against a bar of 11% and 64% for predicting no change", "least_change_taken_as_resolved": "26%"}, "refractive index": {"bar": "missed, with an error in a change of 4.1% among films, against a bar of 3.5% and 19% for predicting no change", "least_change_taken_as_resolved": "7%"}, "dielectric constant κ": {"bar": "missed, with an error in a change of 37% (45% among films), against a bar of 15% and 90% for predicting no change", "least_change_taken_as_resolved": "57%"}, "Tauc gap": {"bar": "missed, with an error in a change of 23%, against a bar of 9% and 39% for predicting no change", "least_change_taken_as_resolved": "26%"}, "mean bond length": {"bar": "missed, with an error in a change of 2.7% among films, against a bar of 2% and 22% for predicting no change", "least_change_taken_as_resolved": "4%"}, "mean coordination number": {"bar": "missed, with an error in a change of 13% (15% among films), against a bar of 10% and 69% for predicting no change", "least_change_taken_as_resolved": "17%"}}}, "atoms_in_the_cell": {"Al": 19, "B": 21, "O": 60}, "density_g_per_cm3": 2.5, "youngs_modulus_gpa": 90.818, "mean_coordination": 3.825, "mean_bond_length_angstrom": 1.626, "formation_energy_ev_per_atom": -2.831, "bulk_modulus_gpa": 68.995, "shear_modulus_gpa": 35.459, "failures": [], "structure_from_the_learned_potential": {"cubic_cell_side_angstrom": 10.436, "positions_angstrom": {"Al": [[6.939, 0.029, 10.122], [1.481, 3.5, 10.23], [6.774, 0.349, 4.782], [7.438, 2.924, 0.885], [5.197, 8.313, 4.637], [6.694, 8.988, 2.054], [1.207, 0.274, 10.08], [1.752, 4.989, 6.766], [5.26, 1.533, 1.771], [2.493, 7.901, 5.593], [9.613, 5.277, 1.211], [4.976, 1.637, 8.18], [9.968, 7.383, 7.048], [0.938, 2.186, 4.877], [1.11, 10.027, 6.989], [4.218, 5.727, 5.282], [0.312, 2.483, 1.973], [4.666, 4.388, 0.48], [3.407, 2.687, 6.187]], "B": [[0.026, 5.032, 8.585], [9.269, 0.415, 6.356], [7.679, 4.785, 5.31], [5.788, 3.17, 4.941], [3.264, 8.863, 0.595], [5.267, 7.818, 7.166], [4.639, 9.441, 9.012], [7.45, 7.095, 6.053], [3.763, 4.36, 8.647], [2.704, 1.573, 3.337], [6.006, 5.848, 8.754], [8.056, 1.612, 2.722], [8.207, 4.827, 9.486], [8.817, 9.263, 8.353], [7.46, 2.526, 8.741], [0.243, 7.879, 2.045], [5.435, 6.395, 2.501], [3.934, 10.356, 6.082], [9.505, 4.336, 3.934], [9.4, 9.543, 0.917], [2.652, 8.047, 2.811]], "O": [[4.597, 3.918, 5.38], [4.983, 9.967, 5.338], [10.219, 6.885, 1.294], [0.109, 0.861, 5.811], [5.143, 0.297, 9.308], [5.72, 1.857, 4.812], [3.922, 3.064, 8.022], [1.344, 1.481, 3.055], [8.991, 2.124, 1.81], [8.014, 4.523, 0.503], [4.153, 8.65, 9.987], [3.409, 8.008, 1.67], [0.226, 5.758, 7.399], [6.824, 2.221, 2.408], [8.152, 0.678, 3.602], [6.49, 9.209, 3.758], [3.71, 1.596, 2.473], [1.164, 1.891, 0.387], [6.929, 3.844, 4.675], [2.315, 9.782, 0.608], [4.257, 7.402, 6.099], [9.993, 10.143, 10.321], [8.23, 3.634, 8.669], [3.31, 8.277, 3.996], [3.119, 4.144, 10.074], [1.721, 3.35, 6.115], [6.441, 8.034, 6.231], [5.184, 6.526, 3.92], [9.059, 4.983, 2.87], [8.006, 9.455, 0.919], [2.791, 1.777, 4.703], [8.009, 0.52, 6.036], [4.027, 1.098, 6.801], [2.407, 6.0, 5.39], [9.583, 5.404, 9.553], [0.538, 4.103, 1.173], [7.314, 5.816, 9.005], [5.408, 6.822, 8.097], [5.137, 4.84, 9.239], [1.705, 0.272, 8.437], [8.717, 7.433, 5.867], [2.712, 9.729, 6.054], [5.862, 10.399, 1.244], [3.158, 5.235, 7.77], [4.9, 5.303, 1.897], [10.08, 9.111, 2.028], [5.48, 2.852, 0.58], [6.999, 5.778, 5.969], [9.34, 8.037, 8.511], [0.959, 8.232, 6.468], [6.554, 2.207, 7.822], [7.619, 9.716, 8.727], [6.173, 7.334, 1.879], [7.554, 1.753, 9.951], [9.031, 4.673, 5.206], [0.861, 3.99, 8.677], [1.334, 7.763, 2.912], [9.66, 10.078, 7.458], [10.413, 3.285, 3.824], [4.823, 9.049, 7.738]]}}, "structure_relaxed_by_dft": {"cubic_cell_side_angstrom": 10.413, "positions_angstrom": {"Al": [[6.914, 0.023, 10.093], [1.48, 3.492, 10.221], [6.748, 0.342, 4.778], [7.424, 2.902, 0.88], [5.188, 8.296, 4.615], [6.677, 8.951, 2.035], [1.214, 0.274, 10.066], [1.746, 4.995, 6.734], [5.23, 1.503, 1.743], [2.49, 7.894, 5.575], [9.591, 5.276, 1.206], [4.953, 1.662, 8.181], [9.958, 7.361, 7.029], [0.938, 2.185, 4.871], [1.11, 10.012, 6.971], [4.201, 5.717, 5.248], [0.307, 2.477, 1.977], [4.663, 4.361, 0.477], [3.405, 2.684, 6.167]], "B": [[0.028, 5.011, 8.574], [9.237, 0.418, 6.354], [7.676, 4.776, 5.32], [5.786, 3.164, 4.928], [3.249, 8.827, 0.584], [5.248, 7.813, 7.143], [4.604, 9.428, 8.974], [7.437, 7.085, 6.045], [3.744, 4.376, 8.627], [2.69, 1.542, 3.327], [5.997, 5.856, 8.74], [8.037, 1.596, 2.722], [8.192, 4.827, 9.47], [8.794, 9.224, 8.344], [7.451, 2.528, 8.707], [0.246, 7.87, 2.055], [5.442, 6.361, 2.489], [3.938, 10.338, 6.082], [9.496, 4.343, 3.93], [9.382, 9.532, 0.921], [2.658, 8.022, 2.805]], "O": [[4.588, 3.92, 5.365], [4.981, 9.953, 5.321], [10.211, 6.878, 1.293], [0.109, 0.864, 5.811], [5.119, 0.302, 9.286], [5.705, 1.855, 4.792], [3.899, 3.08, 8.003], [1.324, 1.461, 3.056], [8.968, 2.12, 1.807], [7.992, 4.506, 0.51], [4.107, 8.618, 9.93], [3.407, 7.967, 1.657], [0.225, 5.741, 7.385], [6.792, 2.175, 2.384], [8.144, 0.678, 3.618], [6.48, 9.185, 3.736], [3.693, 1.556, 2.458], [1.17, 1.884, 0.401], [6.936, 3.832, 4.674], [2.307, 9.757, 0.624], [4.245, 7.383, 6.077], [9.982, 10.115, 10.294], [8.23, 3.633, 8.644], [3.324, 8.278, 3.982], [3.107, 4.147, 10.06], [1.719, 3.352, 6.098], [6.427, 8.026, 6.206], [5.182, 6.508, 3.906], [9.041, 4.994, 2.87], [7.987, 9.454, 0.923], [2.786, 1.769, 4.692], [7.975, 0.538, 6.043], [4.026, 1.107, 6.795], [2.395, 5.997, 5.356], [9.573, 5.396, 9.551], [0.532, 4.093, 1.18], [7.305, 5.82, 8.992], [5.401, 6.834, 8.088], [5.126, 4.846, 9.222], [1.714, 0.261, 8.424], [8.705, 7.423, 5.855], [2.71, 9.714, 6.042], [5.821, 10.341, 1.228], [3.135, 5.258, 7.757], [4.907, 5.26, 1.899], [10.052, 9.101, 2.042], [5.458, 2.816, 0.546], [6.988, 5.76, 5.988], [9.324, 7.998, 8.497], [0.964, 8.22, 6.456], [6.525, 2.229, 7.801], [7.587, 9.666, 8.711], [6.186, 7.293, 1.857], [7.546, 1.739, 9.916], [9.032, 4.672, 5.211], [0.856, 3.962, 8.668], [1.338, 7.752, 2.925], [9.636, 10.05, 7.454], [10.396, 3.282, 3.815], [4.792, 9.051, 7.694]]}}, "run_times": ["melt and quench on the learned potential PET-MAD-S 1.6 (with VASP's single points, to correct its pressure), 6 runs (100 atoms): 4,226 to 9,264 s each on 4 vCPUs (AMD EPYC, Intel Xeon).", "r²SCAN+rVV10 relaxation in VASP, 6 runs (100 atoms): 205 to 340 s each on 16 vCPUs (AMD EPYC, Intel Xeon).", "r²SCAN response to a field in VASP, 4 runs (100 atoms): 858 to 3,098 s each on 16 vCPUs (AMD EPYC).", "r²SCAN+rVV10 force constants in VASP, 4 runs (100 atoms): 497 to 556 s each on 16 vCPUs (AMD EPYC, Intel Xeon).", "r²SCAN+rVV10 elastic constants in VASP, 6 runs (100 atoms): 532 to 1,058 s each on 16 vCPUs (AMD EPYC, Intel Xeon).", "HSE06 levels in VASP, 4 runs (100 atoms): 98 to 154 s each on 16 vCPUs (AMD EPYC).", "r²SCAN optical spectrum in VASP, 4 runs (100 atoms): 373 to 1,036 s each on 16 vCPUs (AMD EPYC).", "r²SCAN response to a field in VASP (again, by damped steps, as the Born charges had missed their sum rule) (100 atoms): 1,241 s on 16 vCPUs (AMD EPYC)."]}